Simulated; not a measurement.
{"formula": "Mg2Rh3In3", "space_group": "Immm", "property": "electric field gradients and quadrupole couplings", "method": {"name": "r²SCAN", "program": "dft", "known_error": "In our tests on 74 crystals, 83 quadrupole couplings of various elements lay typically 10% from the measured ones, and within 25% four times in five, though small ones can be far off."}, "notes": ["The gradients are for atoms at rest. Vzz is the tensor's principal value of largest size. A coupling is the size of eQVzz/h, for the isotope's tabulated quadrupole moment Q (Stone, IAEA, INDC(NDS)-0833, 2021). A site's number counts its element's sites in the structure's order.", "Spin–orbit coupling is left out, which can move the gradients at and beside In. In our tests it moved some heavy elements' by next to nothing, and Bi's in Bi₂Se₃ by over half."], "caution": "Some of these results are doubtful; see the notes after them.", "structure": {"cell": {"a": 3.451, "b": 4.421, "c": 17.868}, "sites": [["Mg", "4i", 0, 0, 0.2592], ["Rh", "2a", 0, 0, 0], ["Rh", "4j", 0.5, 0, 0.3742], ["In", "2c", 0.5, 0.5, 0], ["In", "4j", 0.5, 0, 0.121]], "relaxed_in": "r²SCAN", "starting_structure": "a calculated one from the Alexandria database"}, "values": {"sites": {"Mg": {"Vzz_1e21_V_per_m2": 0.86, "asymmetry": 0.07, "isotope": "25Mg", "quadrupole_coupling_size_MHz": 4.16, "highest_NQR_line_MHz": 1.25}, "Rh1": {"Vzz_1e21_V_per_m2": 3.33, "asymmetry": 0.38}, "Rh2": {"Vzz_1e21_V_per_m2": 0.71, "asymmetry": 0.25}, "In1": {"Vzz_1e21_V_per_m2": 3.15, "asymmetry": 0.4, "Vzz_axis": "along c", "isotope": "115In", "quadrupole_coupling_size_MHz": 58.8, "highest_NQR_line_MHz": 9.67}, "In2": {"Vzz_1e21_V_per_m2": -5.3, "asymmetry": 0.94, "Vzz_axis": "along b", "isotope": "115In", "quadrupole_coupling_size_MHz": 98.9, "highest_NQR_line_MHz": 15.2}}}, "ground_state": {"method": "r²SCAN", "program": "dft", "energy_above_hull_meV_per_atom": 98, "magnetic_order": "none"}, "notes_on_the_results": {"notes": ["By Löwdin's projections, In1's p orbital along the axis of Vzz holds 0.68 electrons, and the two across it 0.72 each on average; In2's p orbital along the axis of Vzz holds 0.85 electrons, and the two across it 0.82 each on average. These counts move charge from anions to cations, so they compare only between sites with like neighbours, and to about 0.03 electron. In our tests an imbalance of under 0.2 electron followed the gradient poorly.", "At Mg, Rh1 and Rh2, a coarser mesh of k-points may change the gradient by up to a quarter, or by 0.04 × 10²¹ V/m² where it is small.", "Where the asymmetry is near 1, Vzz's sign and axis say little."]}, "run_times": {"this_property": ["r²SCAN single point with electric field gradients, 2 runs (8 atoms): 17 s (1,620 k-points) and 26 s (3,125 k-points) on 16 vCPUs (Intel Xeon).", "r²SCAN single point (8 atoms, 640 k-points): 32 s on 4 vCPUs (Intel Xeon).", "Together these used 14 vCPU-minutes."]}}